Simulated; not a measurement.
{"formula": "Li2HgZnF8", "space_group": "C2/m", "property": "magnetic ground state among collinear orders", "method": {"name": "r²SCAN", "program": "dft", "known_error": "On oxides and halides that come out as metals without a U in our tests, it told rightly whether a magnet has a net moment or is an antiferromagnet in 25 of 44, and gave moments to 32 of 38 that have no magnetic order. Its competing phases and elements may have used any of our builds. Put on one zero, their energies agreed within 0.13 meV per atom in nine of ten, but about one magnetic run in fifty ended in another state."}, "notes": ["The moments are spins alone, and a site's is that within a sphere whose radius is about 0.4 of its atom's shortest bond.", "A label such as F1 counts that element's sites, in the structure's order.", "The values with spin–orbit coupling rest on a further run, with no atom moved and the spins started along c. All the others leave it out.", "The polarisation is averaged over about 0.1 eV.", "Without a U, r²SCAN can turn an insulating oxide or halide with moments into a metal.", "r²SCAN can give a metal moments that are too large, or that the real one lacks, and can choose the wrong order."], "caution": "Some of these results are doubtful; see the notes after them.", "structure": {"cell": {"a": 6.609, "b": 6.373, "c": 6.683, "beta": 95.12}, "sites": [["Li", "4i", 0.492, 0, 0.7192], ["Hg", "2a", 0, 0, 0], ["Zn", "2c", 0, 0, 0.5], ["F", "4g", 0, 0.3153, 0], ["F", "4h", 0, 0.2956, 0.5], ["F", "4i", 0.1989, 0, 0.2541], ["F", "4i", 0.2038, 0, 0.7163]], "relaxed_in": "r²SCAN", "starting_structure": "a calculated one from the Alexandria database"}, "values": {"magnetic_order": "ferromagnetic", "kind_of_order_is_decided_in_this_method": false, "net_moment_μB_per_formula_unit": 1.27, "magnetisation_T": 0.11, "site_moments_μB": {"Hg": 0.21, "Zn": 0.21, "F1": 0.09, "F2": 0.13, "F3": 0.1, "F4": 0.1}, "spin_polarisation_at_fermi_level_percent": 1, "with_spin_orbit": {"sizes_of_spin_moments_μB": {"Hg": 0.2, "Zn": 0.21}, "net_spin_moment_μB_per_formula_unit": 1.23}, "without_it_on_the_same_k_points": {"sizes_of_spin_moments_μB": {"Hg": 0.21, "Zn": 0.21}, "net_spin_moment_μB_per_formula_unit": 1.29}, "list_of_orders": [{"order": "parallel spins", "energy_meV_per_magnetic_atom": 0}, {"order": "spins opposed in half of the Hg–Zn pairs at 3.34 Å, half of the Hg–Hg pairs at 4.59 Å and half of the Zn–Zn pairs at 4.59 Å", "energy_meV_per_magnetic_atom": 1.0}, {"order": "Hg opposed to Zn (spins opposed in all of the Hg–Zn pairs at 3.34 Å, none of the Hg–Hg pairs at 4.59 Å and none of the Zn–Zn pairs at 4.59 Å)", "energy_meV_per_magnetic_atom": 1.2}]}, "ground_state": {"method": "r²SCAN", "program": "dft", "energy_above_hull_meV_per_atom": 35}, "notes_on_the_results": {"notes": ["By their coarse meshes of k-points, the list's energies can be several meV off.", "The magnetic order is undecided, since the lowest states are too close to rank with confidence. One of them has opposed spins and no net moment, and the values are for another.", "This is the lowest state found from 13 collinear starts. The list's distances and energies, per Hg or Zn atom, are from rougher runs with fewer k-points, on the structure relaxed from parallel spins. With the full k-points, and relaxed only where that promised a gain, the best other state of short period (spins opposed in none of the Hg–Zn pairs at 3.34 Å, all of Hg–Hg at 4.59 Å and all of Zn–Zn at 4.59 Å) lies 1.0 meV per Hg or Zn atom higher. An order that turns over less often, as with two layers up and two down, or unevenly, as with one spin in four, lies closer to parallel spins, at +0.8 meV per Hg or Zn atom with the full k-points, but isn't counted as the best other state. The list leaves out further states, from +1.3 up.", "It isn't a half-metal: the majority spin has a gap of 4.41 eV, but the Fermi level lies 0.17 eV below it."]}}